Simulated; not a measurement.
{"material": "amorphous SiO₂/largely crystalline HfO₂ with an oxide layer of 75% Gd and 25% Ge", "family": "dipole layers between amorphous silica and largely crystalline hafnia", "design": {"dopant": "Ge", "codopant": "Gd", "share": 75}, "added_cations_1e14_per_cm2": {"Gd": 5.44, "Ge": 1.81}, "method": "Learned potentials made this structure. NEP89 quenched the two films, and PET-MAD relaxed them, and then, with every mass set to 25 u, melted the middle of the stack at 5000 K, held it at 3200 K for 4.5 ps, cooled it to 1400 K in 9 ps and then to 100 K, and relaxed it. r²SCAN in VASP at 420 eV (PAW, Γ point, dipole correction) then relaxed it for up to 12 steps, towards 0.12 eV/Å. Atoms tagged 0 stayed where the potentials put them, and those tagged 2 moved as one body. A threshold shift is the vacuum step of a blank, which is the same stack with a layer of HfO₂, less this stack's. The learned potential is poor for open 4f shells, so it melted Y in place of Gd, and only the DFT relaxation tells the two apart. There Gd is trivalent, with its 4f electrons held in the core, so their levels are left out of the gap. Our DFT code has no PAW file of Eu, Gd or Yb with 4f in the core, so VASP calculated these cells. The undoped ones are our DFT code's.", "check_against_measurements": "This method missed its check: for six elements, differences between mean shifts were 0.32 V off, where 0.25 was allowed and predicting no change gives 0.44. That supports a large change's direction, and not its size. The other quantities are unchecked. Measured with Gd alone, in other stacks: about −0.35 V from a cap of unknown dose, though +0.11 V without the gate's silicon overlayer (Caraveo-Frescas et al., Applied Physics Letters, 2012). No measured shift was compared for Ge.", "limits": "There is no silicon channel, gate metal or fixed charge, and the layer was put at the interface by hand. The potentials have no explicit long-range electrostatics. PET-MAD's energies favour large dipoles more than r²SCAN's do, so it probably exaggerates differences between layers. The slab's free faces can set its gap. The melt's height is fixed by an assumed volume for each oxide, which the added thickness mostly repeats.", "note": "This is one small glass. Its step scatters from glass to glass by 0.6 to 1.2 V, depending on the layer, so only the mean of many is a prediction. A state's shares are of its weight inside VASP's PAW spheres, and another division would give other shares.", "zero_of_the_shifts": "The blank only adds HfO₂ to HfO₂, which should shift nothing, yet its vacuum step lies 0.26 ± 0.05 V from that of the stack with no layer, for an unknown cause. So the zero of these shifts is unsure by about that much, and those from the blank were mostly more negative than the measured ones.", "threshold_shift_of_all_cells_V": {"mean": -0.382, "standard_error": 0.074, "cells": 127, "mean_from_the_stack_with_no_layer": -0.122}, "r2SCAN": {"vacuum_step_hafnia_less_silica_eV": -0.669, "slab_gap_eV": 3.55, "highest_filled_state_shares": {"O": 0.91, "Si": 0.0, "Hf": 0.05, "Gd": 0.04, "Ge": 0.0}, "lowest_empty_state_shares": {"O": 0.58, "Si": 0.29, "Hf": 0.03, "Gd": 0.08, "Ge": 0.03}, "threshold_shift_V": -0.726, "largest_force_left_eV_per_angstrom": 0.58, "dopants": {"Gd": {"effective_coordination_number": 4.87, "oxygen_bond_angstrom": 2.285, "share_of_its_oxygens_on_Si": 0.22, "share_of_its_oxygens_on_Hf": 0.74}, "Ge": {"effective_coordination_number": 4.23, "oxygen_bond_angstrom": 1.799, "share_of_its_oxygens_on_Si": 0.0, "share_of_its_oxygens_on_Hf": 0.89}}, "Si_O_Si_bridges": 44, "oxygens_on_one_Si": 7, "O_O_bonds": 0}, "structure_from_the_learned_potentials": {"cell_angstrom": [10.5, 10.5, 29.0], "elements": "O O Si O Si O O O O O Si Si O O O O O O O Si O O Si O O O O O Si O O O O Si O Si O Si O O Si O O O Si O O O Si O Si Si Si Si Si O O O O O O O O O Si Si Si Si O Si O Si O O O Hf O O O O O O O Hf Hf O O O O O Hf Hf O O O O O O Hf Hf O O Hf O Hf O O Hf Hf O Hf Hf O O Hf O Hf O O Hf O O O O O O Hf O Hf O O Hf O O O Hf O Hf Hf O O Hf Hf O O Gd Gd O Gd O O Ge O O O O Ge O O O Gd O O Gd Gd", "tags": "111011001000011111000100110010101011101010011011010000000011000001111111212212121112222111212211112111111221122112221222212122221122111211222112111111111111111111111", "positions_angstrom": [[2.026, 3.562, 12.096], [0.64, 5.866, 12.048], [1.319, 0.722, 9.203], [2.556, 7.418, 8.59], [2.334, 1.982, 11.876], [8.691, 2.014, 13.465], [2.048, 0.667, 7.763], [3.734, 3.728, 5.829], [1.362, 9.656, 9.671], [0.396, 8.59, 7.545], [4.088, 7.032, 8.24], [5.14, 9.681, 6.71], [4.251, 5.845, 7.152], [6.423, 2.253, 12.048], [5.649, 10.302, 12.626], [8.151, 4.186, 12.223], [0.286, 7.331, 9.849], [9.88, 8.101, 12.24], [7.866, 5.01, 7.44], [4.957, 4.532, 6.514], [5.914, 10.472, 7.912], [8.27, 10.477, 9.078], [1.022, 4.642, 8.403], [4.654, 8.32, 7.45], [8.664, 2.003, 10.765], [6.474, 9.11, 10.228], [7.579, 8.41, 7.741], [7.849, 2.363, 8.18], [8.01, 2.568, 12.148], [9.134, 9.117, 5.668], [1.427, 1.092, 12.845], [1.551, 3.405, 7.491], [7.18, 4.321, 9.78], [1.189, 8.236, 8.893], [7.349, 8.383, 12.741], [10.14, 6.845, 11.238], [4.852, 7.948, 11.868], [7.139, 3.821, 8.26], [3.325, 5.785, 11.392], [9.204, 5.132, 5.297], [2.087, 5.159, 12.268], [6.347, 9.361, 5.635], [3.873, 10.435, 6.037], [0.729, 4.562, 9.875], [6.133, 8.958, 11.836], [7.524, 7.031, 5.554], [6.084, 5.706, 11.642], [2.11, 1.59, 10.301], [2.306, 0.413, 6.179], [3.901, 1.757, 12.231], [7.704, 5.474, 5.892], [7.001, 9.549, 8.735], [0.225, 5.644, 5.685], [2.143, 3.384, 5.949], [7.676, 8.526, 6.116], [5.615, 3.677, 7.731], [6.231, 4.824, 5.485], [2.024, 1.841, 5.446], [4.908, 6.649, 9.545], [10.364, 1.399, 8.913], [0.423, 7.21, 5.229], [0.58, 5.734, 7.279], [1.295, 9.807, 5.514], [1.266, 4.502, 5.12], [0.193, 8.676, 5.954], [4.755, 6.493, 11.164], [7.518, 5.169, 11.111], [8.781, 1.484, 9.245], [8.656, 6.282, 10.862], [8.809, 8.155, 13.473], [8.922, 6.887, 14.466], [5.328, 1.398, 12.857], [9.093, 6.808, 22.045], [2.222, 7.978, 18.176], [7.344, 9.561, 23.819], [5.596, 8.272, 23.439], [3.854, 0.188, 20.209], [2.098, 4.288, 21.855], [7.305, 8.117, 19.576], [3.848, 1.878, 23.878], [0.927, 6.237, 16.288], [1.964, 2.616, 17.972], [7.278, 2.884, 19.764], [9.1, 3.029, 23.443], [0.345, 0.444, 22.344], [5.602, 4.28, 21.858], [0.349, 1.878, 23.872], [3.19, 8.086, 15.385], [0.324, 0.17, 20.235], [7.16, 0.145, 20.075], [9.094, 8.273, 23.437], [9.005, 9.045, 19.77], [3.841, 9.562, 23.813], [7.345, 7.12, 23.866], [0.189, 0.089, 16.283], [9.45, 5.225, 17.918], [3.936, 5.459, 20.215], [5.066, 7.372, 18.293], [7.345, 5.689, 22.339], [7.433, 1.375, 18.424], [5.067, 10.1, 18.016], [0.396, 5.402, 20.086], [5.541, 9.058, 19.708], [2.033, 0.115, 18.376], [1.977, 9.252, 19.861], [3.843, 7.122, 23.865], [3.845, 4.318, 23.811], [2.127, 4.019, 19.727], [0.256, 1.353, 18.569], [0.341, 9.564, 23.809], [3.844, 5.691, 22.339], [2.964, 6.123, 15.528], [7.424, 5.346, 20.208], [7.35, 1.876, 23.88], [3.846, 0.444, 22.351], [0.347, 4.319, 23.806], [8.815, 9.499, 16.402], [5.599, 9.531, 21.86], [2.096, 6.811, 22.041], [5.6, 3.026, 23.445], [2.098, 1.558, 22.057], [3.923, 2.938, 19.677], [5.595, 6.805, 22.049], [3.35, 3.906, 15.917], [2.093, 9.534, 21.855], [9.098, 4.283, 21.855], [2.098, 3.03, 23.441], [5.599, 1.555, 22.064], [3.845, 1.286, 18.476], [0.404, 2.88, 19.917], [9.096, 1.559, 22.059], [7.347, 0.441, 22.352], [9.084, 10.484, 18.361], [3.688, 8.101, 20.239], [0.296, 8.065, 19.907], [2.094, 8.274, 23.434], [5.763, 4.741, 17.897], [5.746, 4.194, 19.724], [0.345, 5.693, 22.333], [7.35, 4.317, 23.814], [9.09, 9.534, 21.858], [9.082, 4.134, 19.612], [0.403, 6.613, 18.248], [0.346, 7.123, 23.861], [3.173, 1.057, 16.242], [5.682, 10.443, 15.864], [10.361, 1.05, 14.222], [7.547, 4.721, 15.815], [9.607, 5.061, 15.486], [5.599, 2.014, 17.573], [9.202, 9.499, 14.361], [3.576, 6.79, 18.977], [0.658, 2.86, 15.432], [5.445, 1.697, 14.456], [2.405, 5.528, 18.322], [4.958, 5.865, 15.611], [2.231, 2.631, 16.146], [9.124, 2.521, 18.16], [9.496, 8.048, 17.686], [6.989, 8.663, 16.113], [2.084, 9.485, 16.446], [7.614, 0.68, 16.441], [2.429, 5.523, 13.796], [5.633, 3.686, 15.887], [6.595, 6.556, 16.808]]}, "structure_after_r2SCAN": {"cell_angstrom": [10.5, 10.5, 29.0], "elements": "O O Si O Si O O O O O Si Si O O O O O O O Si O O Si O O O O O Si O O O O Si O Si O Si O O Si O O O Si O O O Si O Si Si Si Si Si O O O O O O O O O Si Si Si Si O Si O Si O O O Hf O O O O O O O Hf Hf O O O O O Hf Hf O O O O O O Hf Hf O O Hf O Hf O O Hf Hf O Hf Hf O O Hf O Hf O O Hf O O O O O O Hf O Hf O O Hf O O O Hf O Hf Hf O O Hf Hf O O Gd Gd O Gd O O Ge O O O O Ge O O O Gd O O Gd Gd", "tags": "111011001000011111000100110010101011101010011011010000000011000001111111212212121112222111212211112111111221122112221222212122221122111211222112111111111111111111111", "positions_angstrom": [[1.951, 3.534, 12.152], [0.628, 5.866, 12.035], [1.298, 0.719, 9.188], [2.556, 7.418, 8.59], [2.258, 1.965, 11.85], [8.494, 1.917, 13.465], [2.048, 0.667, 7.763], [3.734, 3.728, 5.829], [1.354, 9.656, 9.67], [0.396, 8.59, 7.545], [4.088, 7.032, 8.24], [5.14, 9.681, 6.71], [4.251, 5.845, 7.152], [6.316, 2.134, 11.988], [5.504, 10.189, 12.58], [8.073, 4.098, 12.232], [0.279, 7.298, 9.81], [9.824, 8.125, 12.12], [7.866, 5.01, 7.44], [4.957, 4.532, 6.514], [5.914, 10.472, 7.912], [8.263, 10.461, 9.099], [1.022, 4.642, 8.403], [4.654, 8.32, 7.45], [8.627, 1.959, 10.767], [6.407, 9.084, 10.182], [7.579, 8.41, 7.741], [7.849, 2.363, 8.18], [7.888, 2.484, 12.117], [9.134, 9.117, 5.668], [1.356, 1.038, 12.782], [1.551, 3.405, 7.491], [7.169, 4.29, 9.786], [1.189, 8.236, 8.893], [7.26, 8.312, 12.632], [10.127, 6.816, 11.196], [4.756, 7.867, 11.797], [7.139, 3.821, 8.26], [3.297, 5.653, 11.247], [9.204, 5.132, 5.297], [2.07, 5.136, 12.214], [6.347, 9.361, 5.635], [3.873, 10.435, 6.037], [0.746, 4.547, 9.878], [6.031, 8.884, 11.763], [7.524, 7.031, 5.554], [6.048, 5.647, 11.644], [2.048, 1.631, 10.267], [2.306, 0.413, 6.179], [3.824, 1.717, 12.147], [7.704, 5.474, 5.892], [7.001, 9.549, 8.735], [0.225, 5.644, 5.685], [2.143, 3.384, 5.949], [7.676, 8.526, 6.116], [5.615, 3.677, 7.731], [6.231, 4.824, 5.485], [2.024, 1.841, 5.446], [4.938, 6.607, 9.512], [10.339, 1.377, 8.883], [0.423, 7.21, 5.229], [0.58, 5.734, 7.279], [1.295, 9.807, 5.514], [1.266, 4.502, 5.12], [0.193, 8.676, 5.954], [4.717, 6.398, 11.112], [7.491, 5.122, 11.125], [8.766, 1.47, 9.234], [8.651, 6.203, 10.86], [8.718, 8.036, 13.323], [8.827, 6.666, 14.126], [5.208, 1.294, 12.818], [8.712, 6.427, 21.79], [1.904, 7.733, 17.963], [6.963, 9.179, 23.564], [5.216, 7.89, 23.184], [3.474, -0.167, 19.961], [1.717, 3.907, 21.6], [6.97, 7.831, 19.113], [3.467, 1.497, 23.623], [0.732, 6.155, 16.06], [1.594, 2.389, 17.747], [6.995, 2.511, 19.698], [8.719, 2.648, 23.188], [-0.036, 0.063, 22.09], [5.221, 3.898, 21.604], [-0.032, 1.497, 23.617], [3.255, 8.104, 15.405], [-0.061, -0.18, 19.968], [6.768, -0.232, 19.902], [8.714, 7.891, 23.183], [8.67, 8.732, 19.541], [3.46, 9.181, 23.558], [6.964, 6.739, 23.611], [-0.224, 0.151, 16.287], [9.102, 5.035, 17.712], [3.615, 5.104, 19.988], [4.683, 7.164, 18.09], [6.964, 5.308, 22.084], [7.009, 1.061, 18.29], [4.782, 9.933, 17.809], [0.017, 5.082, 19.875], [5.171, 8.779, 19.458], [1.667, -0.157, 18.146], [1.622, 8.961, 19.613], [3.462, 6.741, 23.61], [3.465, 3.936, 23.556], [1.688, 3.714, 19.506], [-0.163, 1.049, 18.267], [-0.04, 9.182, 23.555], [3.463, 5.31, 22.084], [2.932, 6.08, 15.465], [7.035, 4.981, 19.962], [6.969, 1.495, 23.625], [3.465, 0.063, 22.096], [-0.034, 3.938, 23.552], [8.409, 9.36, 16.254], [5.218, 9.149, 21.606], [1.715, 6.429, 21.786], [5.219, 2.645, 23.191], [1.718, 1.177, 21.802], [3.421, 2.586, 19.582], [5.214, 6.423, 21.794], [3.096, 3.791, 15.761], [1.712, 9.153, 21.6], [8.717, 3.902, 21.601], [1.718, 2.649, 23.186], [5.218, 1.174, 21.809], [3.447, 1.022, 18.293], [0.005, 2.568, 19.654], [8.715, 1.177, 21.804], [6.966, 0.06, 22.097], [8.653, 10.212, 18.201], [3.324, 7.794, 20.067], [-0.055, 7.742, 19.651], [1.714, 7.893, 23.18], [5.457, 4.552, 17.818], [5.332, 3.643, 19.498], [-0.036, 5.312, 22.078], [6.969, 3.935, 23.559], [8.709, 9.152, 21.604], [8.695, 3.829, 19.39], [0.082, 6.357, 18.012], [-0.035, 6.742, 23.606], [2.833, 0.871, 16.059], [5.177, 9.9, 15.56], [10.198, 0.902, 14.096], [7.345, 4.569, 15.658], [9.4, 4.836, 15.178], [5.216, 1.995, 17.783], [9.086, 9.307, 14.319], [3.257, 6.474, 18.843], [0.441, 2.787, 15.172], [5.248, 1.489, 14.416], [2.025, 5.282, 18.165], [4.838, 5.744, 15.624], [1.974, 2.5, 15.963], [8.69, 2.238, 17.936], [9.242, 7.863, 17.387], [6.732, 8.331, 15.88], [1.586, 9.18, 16.24], [7.066, 0.382, 16.321], [2.535, 5.622, 13.673], [5.41, 3.547, 15.81], [6.615, 6.306, 17.054]]}, "run_times": ["melt and quench of 2 cells with the learned potential PET-MAD, 64 runs (165 atoms): 3,140 to 6,475 s each on 4 vCPUs (AMD EPYC, Intel Xeon).", "r²SCAN relaxation in VASP, 128 runs (165 atoms): 1,196 to 7,557 s each on 16 vCPUs (AMD EPYC, Intel Xeon).", "HSE06 single point in VASP, 4 runs (165 atoms): 1,632 to 2,377 s each on 16 vCPUs (AMD EPYC)."]}